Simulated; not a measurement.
{"formula": "Ba3SmRhO6", "space_group": "R-3c", "property": "refractive index and optical absorption", "method": {"name": "r²SCAN by independent particles, moved to HSE06's gap, without excitons, local fields, phonons or spin–orbit coupling", "program": "our DFT code", "known_error": "We have no test with 4f electrons held in the core, and in our tests on 54 other crystals with direct gaps over 1.2 eV, it missed the refractive index measured below the gap by 3% on average."}, "notes": ["The 4f electrons of Sm are held in the core, so every transition from or to them is missing, and the real crystal can absorb light below these onsets.", "If this gap lies between the filled and the empty d levels of Rh, excitations within that shell can absorb light far below it.", "The onsets share the error of HSE06's gap. In our tests on 13 compounds of Ru, Rh or Os without moments, to which it gave under 2.3 eV, HSE06's gap was always wider than the measured one, by 0.35 eV on average.", "Coordinates of k are in the reciprocal axes of the conventional cell.", "The remaining notes are on the crystal's structure and ground state.", "Sm is calculated as trivalent, with its 4f electrons held in the core, so their moment and levels are left out. Its PAW file is pslibrary's, regenerated with an added f projector that was set by agreement with VASP.", "Sm's empty 4f level may really lie below the conduction band, and narrow the gap.", "The gap in r²SCAN is usually too narrow, unless a real 4f level lies inside it."], "values": {"refractive_index_at_long_wavelengths": 2.11, "electronic_permittivity": 4.45, "refractive_index_at_589_nm": 2.17, "refractive_index_at_589_nm_by_polarisation": {"across c": 2.13, "along c": 2.25}, "birefringence_at_long_wavelengths": 0.109, "birefringence_at_589_nm": 0.125, "abbe_number": 25, "onset_of_direct_absorption_at_1_per_μm_eV": 3.79, "onset_above_band_gap_eV": 0.09, "onset_of_direct_absorption_at_10_per_μm_eV": 3.99, "direct_absorption_at_589_nm_per_μm": 0, "efficiency_of_an_ideal_solar_cell_0.5_μm_thick_by_direct_absorption_percent": 0.3}, "structure": {"cell": {"a": 10.331, "c": 11.695}, "sites": [["Ba", "18e", 0.3678, 0, 0.25], ["Sm", "6a", 0, 0, 0.25], ["Rh", "6b", 0, 0, 0], ["O", "36f", 0.0187, 0.1706, 0.3894]], "relaxed_in": "r²SCAN", "starting_structure": "a guess, made by putting other elements into another crystal's structure, and relaxing or resizing it with learned potentials"}, "ground_state": {"method": "r²SCAN", "program": "our DFT code", "energy_above_hull_meV_per_atom": 0, "magnetic_order_without_4f_moments": "none"}, "notes_on_the_results": {"notes": ["Every transition is moved up by 1.34 eV, which makes the least direct gap 3.79 eV, as in HSE06. The band gap in HSE06 is 3.70 eV, and without phonons nothing is absorbed between the two.", "The transition across r²SCAN's least direct gap, at a point near k = (0.38, 0.38, 0), is weak: its Kane energy 2|p|²/m is 0.01 eV, as a mean over polarisations (0.02 across c and 0.00 along c). The first transition at that point whose mean Kane energy is 1 eV or more lies 1.94 eV higher.", "Up to 11 eV, the mean ε₂, smoothed by 0.1 eV, has peaks of 1.2 at 4.1 eV, 5.9 at 5.8 eV, 7.2 at 6.9 eV and 5.5 at 9.8 eV."]}, "run_times": {"this_property": ["Our DFT code, HSE06 single point with band energies (22 atoms, 32 k-points, bands at 2 k-points): 2.3 min on 16 vCPUs (Intel Xeon).", "Our DFT code, r²SCAN single point with independent-particle optics (22 atoms, 54 k-points, 218 bands, k·p interpolation between the k-points): 74 s on 4 vCPUs (Intel Xeon).", "Our DFT code, r²SCAN single point with independent-particle optics (22 atoms, 54 k-points, 1 k-point for the optics, 83 empty bands): 31 s on 4 vCPUs (Intel Xeon).", "Together these used 44 vCPU-minutes."]}}